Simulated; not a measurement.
{"formula": "SmRhSn", "space_group": "P-62m", "property": "plasma frequency and Fermi velocity", "method": {"name": "r²SCAN", "program": "Our DFT code and BoltzTraP2 26.3.1", "known_error": "In our tests on 28 metals, its plasma frequencies missed the measured ones by 13% in the median and were mostly too high, most of all in the magnets Fe and FeSn, at 1.7 and 2.6 times the measured."}, "notes": ["BoltzTraP2 interpolated the bands from 228 irreducible k-points. The sums over the Fermi surface are at 300 K, without spin–orbit coupling. The plasma frequency is Drude's, unscreened. All electrons are taken to have one mean free path λ, which isn't calculated. Correlations that make electrons heavier are left out.", "The remaining notes are on the crystal's structure and ground state.", "Sm is calculated as trivalent, with its 4f electrons held in the core, so their moment and levels are left out. Its PAW file is pslibrary's, regenerated with an added f projector that was set by agreement with VASP.", "The ground state's values with spin–orbit coupling are our DFT code's without it, plus the changes that VASP finds in r²SCAN, since our DFT code can't add it with our PAW files that hold 4f electrons in the core."], "caution": "The crystal's structure or ground state is in some doubt; see the notes after the results.", "structure": {"cell": {"a": 7.551, "c": 3.948}, "sites": [["Sm", "3f", 0.4101, 0, 0], ["Rh", "1a", 0, 0, 0], ["Rh", "2d", "1/3", "2/3", 0.5], ["Sn", "3g", 0.7438, 0, 0.5]], "relaxed_in": "r²SCAN", "starting_structure": "a calculated one from the Materials Project"}, "values": {"plasma_frequency_eV": 3.22, "rms_fermi_velocity_1e5_m_per_s": 3.18, "resistivity_times_mean_free_path_1e-16_ohm_m2": 17.9, "lowest_plasma_frequency_eV": 2.73, "highest_plasma_frequency_eV": 4.03, "resistivity_times_mean_free_path_along_best_axis_1e-16_ohm_m2": 11.6, "resistivity_times_mean_free_path_along_worst_axis_1e-16_ohm_m2": 24.4}, "ground_state": {"method": "r²SCAN", "program": "our DFT code", "energy_above_hull_meV_per_atom": 0, "magnetic_order_without_4f_moments": "none"}, "notes_on_the_results": {"notes": ["The plasma frequency is 2.73 eV in the ab plane and 4.03 along c, with a root mean square of 3.22. On their own k-mesh, these sums have 0.85 states per eV and atom at the Fermi level.", "The resistivity times λ is 24.4 × 10⁻¹⁶ Ω m² in the ab plane and 11.6 along c, with a harmonic mean of 17.9.", "The remaining notes are on the crystal's structure and ground state.", "Learned potentials relaxed some other structures of this formula and put them higher, and DFT didn't calculate them, so one may still be lower."]}, "run_times": {"this_property": ["Our DFT code, r²SCAN single point with band energies, 2 runs (9 atoms, 270 k-points): 25 s (bands at 49 k-points) and 30 s (bands at 108 k-points) on 4 vCPUs (AMD EPYC).", "Our DFT code, r²SCAN single point with band energies, 3 runs (9 atoms, 270 k-points): from 18 s to 21 s (both of those: bands at 320 k-points) on 16 vCPUs (AMD EPYC), summing to 57 s.", "BoltzTraP2, band interpolation and Boltzmann transport, 3 runs (9 atoms, 6 bands): from 3 s (49 irreducible k-points) to 3 s (228 irreducible k-points) on 4 vCPUs (AMD EPYC), summing to 9 s.", "Together these used 19 vCPU-minutes."]}}